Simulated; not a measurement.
{"formula": "Ti5Ir6Al", "space_group": "Immm", "property": "orbital make-up of the electronic states", "method": {"name": "r²SCAN, with Löwdin's projections of the states", "program": "our DFT code", "known_error": "In our tests on 61 crystals, our DFT code and VASP agreed within 0.05 eV on a centre and 1 point on a share nine times in ten, but another choice of orbitals often changes a share by 10 to 60% of itself, and typically moves a centre by 0.1 eV, or by 0.3 for an early metal's d and 0.7 for a metal's p."}, "notes": ["Our DFT code projects the states on free atoms' orbitals, made orthogonal by Löwdin's method, and our own script averages over energy, so counts and shares are approximate.", "A shell's centre is the mean energy of the middle 80% of its filled states, over all its element's atoms, and its marks are the means around their 10% and 90% points. Its count includes its share of the bonds, so a formally empty shell has one too.", "Energies are from the Fermi level, and states are counted down to −12 eV, or −17 for Ti 3d and Al 3p. A shell may have gaps between its marks, so its centre is a mean and needn't be a level. Weight in a distant band can pull a mark far out, and the centre too.", "Densities of states are of both spins, and are converged to about 5%, except beside narrow peaks and in dips. Those at the Fermi level are averaged over about 0.1 eV, so beside a steep edge they take in its tail.", "The rest of the states lies in shells that aren't named, such as most elements' outer s, or in no orbital, as between the atoms. Most metals' empty p shells aren't projected on, so their neighbours' counts and shares take in part of that weight.", "These states are calculated without spin–orbit coupling, which would split Ir 5d.", "The remaining notes are on the crystal's structure and ground state.", "r²SCAN can give a metal moments that are too large, or that the real one lacks, and can choose the wrong order."], "values": {"filled_shells": {"Ti 3d": {"electrons_per_atom": 2.8, "centre_eV": -2.71, "lower_mark_eV": -5.3, "upper_mark_eV": -0.4}, "Ir 5d": {"electrons_per_atom": 8.0, "centre_eV": -3.46, "lower_mark_eV": -5.3, "upper_mark_eV": -1.6}, "Al 3p": {"electrons_per_atom": 2.5, "centre_eV": -4.32, "lower_mark_eV": -7.0, "upper_mark_eV": -0.7}}, "states_at_the_fermi_level_per_eV_per_atom": 0.52, "mean_states_per_eV_per_atom_in_ranges_from_the_fermi_level": {"−1.5 to 0 eV": 0.57, "−0.3 to 0 eV": 0.58, "0 to 0.3 eV": 0.43, "0 to 1.5 eV": 0.85}, "shares_at_the_fermi_level_percent": {"Ti 3d": 60, "Ir 5d": 23, "Al 3p": 4, "the rest": 13}, "states_at_the_fermi_level_per_eV_per_atom_of_its_element": {"Ti 3d": 0.75, "Ir 5d": 0.23, "Al 3p": 0.27}}, "structure": {"cell": {"a": 4.16, "b": 6.833, "c": 12.354}, "sites": [["Ti", "2a", 0, 0, 0], ["Ti", "4i", 0, 0, 0.3252], ["Ti", "4j", 0.5, 0, 0.1516], ["Ir", "4h", 0, 0.2267, 0.5], ["Ir", "8l", 0, 0.264, 0.1676], ["Al", "2d", 0.5, 0, 0.5]], "relaxed_in": "r²SCAN", "starting_structure": "a calculated one from the Alexandria database"}, "ground_state": {"method": "r²SCAN", "program": "our DFT code", "energy_above_hull_meV_per_atom": 0, "magnetic_order": "antiferromagnetic"}, "notes_on_the_results": {"notes": ["Within 1.5 eV of the Fermi level the density of states, per eV and atom and averaged over about 0.1 eV, is highest (1.64) at the upper end of that range. Within 1.5 eV of the Fermi level it is lowest (0.39) at +0.40 eV."]}, "run_times": {"this_property": ["Our DFT code, r²SCAN single point with density of states (24 atoms, 135 k-points, 960-point k-mesh for the density of states, spin-polarised): 2.3 min on 16 vCPUs (AMD EPYC)."]}}